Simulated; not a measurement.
{"material": "amorphous Ge₂₇As₁₉Te₅₄", "nominal_atomic_percent": {"As": 19.0, "Ge": 27.0, "Te": 54.0}, "how_its_cells_were_made": "A learned potential (a NEP) cooled 6 melts of about 100 atoms (starting temperature 1200 K) at 0.7 K/ps, under 0.3 GPa, and another, PET-MAD, annealed them. VASP, in r²SCAN+rVV10 without spin, then relaxed each glass's atoms and volume at 0 K. The melts were cooled under a load, which was chosen to bring six trial glasses near their measured densities. So fast a quench leaves more disorder than a real glass has, and the composition may really crystallise or unmix.", "cell": "Number 4 of 6. One cell's values scatter about the glass's.", "atoms_in_the_cell": {"As": 20, "Ge": 28, "Te": 56}, "structure": {"method": "A learned potential's quench, last relaxed in r²SCAN+rVV10 by our DFT code.", "cubic_cell_side_angstrom": 14.958, "positions_angstrom": {"As": [[13.87, 9.4, 0.76], [4.0, 11.41, 10.16], [6.71, 12.85, 5.88], [14.89, 5.33, 12.07], [4.59, 9.7, 11.91], [14.92, 0.74, 13.64], [7.44, 12.33, 14.89], [9.12, 0.91, 13.63], [14.66, 7.23, 10.39], [2.28, 4.69, 7.06], [11.06, 0.51, 0.16], [14.03, 12.42, 5.55], [6.33, 10.85, 4.44], [13.54, 13.76, 7.55], [13.34, 4.39, 8.93], [10.67, 13.13, 0.81], [11.62, 14.33, 11.2], [6.42, 8.23, 11.06], [9.61, 12.17, 13.68], [9.3, 14.0, 12.06]], "Ge": [[8.94, 5.14, 4.07], [12.66, 14.67, 13.41], [5.37, 0.62, 7.75], [9.21, 13.19, 5.92], [8.38, 11.33, 3.23], [11.45, 7.47, 2.15], [14.78, 14.19, 0.71], [0.06, 7.26, 4.08], [1.14, 11.2, 6.18], [2.47, 13.85, 9.18], [11.73, 3.19, 5.76], [4.77, 1.41, 1.49], [3.88, 7.93, 4.92], [0.19, 14.07, 4.09], [9.75, 1.91, 4.99], [4.61, 9.9, 1.04], [14.77, 4.77, 6.96], [13.03, 5.46, 2.3], [14.39, 12.32, 9.46], [1.69, 3.5, 0.18], [1.91, 0.03, 5.65], [2.78, 8.07, 13.04], [4.74, 4.64, 13.72], [8.53, 4.47, 12.11], [5.58, 10.89, 13.88], [6.69, 4.85, 8.74], [6.85, 11.49, 7.97], [11.03, 11.68, 8.26]], "Te": [[4.72, 9.93, 8.09], [8.5, 9.9, 11.23], [2.81, 6.73, 8.57], [1.68, 9.52, 4.15], [3.87, 1.86, 5.5], [11.6, 8.5, 14.67], [8.98, 9.78, 8.51], [11.91, 2.36, 8.23], [0.61, 0.54, 7.91], [14.23, 3.23, 4.93], [5.13, 7.76, 2.43], [6.55, 6.61, 6.78], [10.15, 10.82, 5.17], [3.25, 12.79, 6.07], [12.88, 9.5, 3.17], [0.72, 10.21, 8.6], [11.03, 14.6, 4.64], [9.43, 13.8, 8.46], [1.46, 12.81, 2.22], [14.07, 7.24, 6.56], [3.72, 1.2, 9.75], [10.28, 2.49, 11.91], [9.43, 3.03, 2.51], [12.09, 7.7, 10.89], [5.79, 3.73, 1.17], [8.38, 13.81, 2.27], [8.31, 10.04, 0.99], [7.32, 2.46, 7.96], [6.42, 7.4, 13.54], [13.34, 12.34, 14.43], [0.5, 9.12, 12.04], [2.16, 9.82, 0.07], [11.1, 4.31, 0.55], [0.3, 3.35, 10.4], [8.89, 7.36, 2.71], [10.94, 5.71, 5.65], [12.12, 11.7, 10.85], [6.21, 12.93, 10.0], [8.83, 5.82, 9.91], [14.11, 2.95, 14.79], [0.81, 13.49, 11.3], [5.55, 0.02, 14.31], [3.77, 12.9, 13.87], [12.25, 5.24, 12.23], [6.39, 4.89, 4.66], [2.06, 5.99, 0.91], [6.31, 3.16, 12.03], [4.49, 5.1, 10.19], [2.21, 1.59, 1.89], [14.32, 6.76, 0.22], [5.67, 0.53, 3.86], [13.57, 0.58, 2.63], [2.81, 2.82, 12.94], [4.85, 12.0, 2.61], [2.42, 5.59, 4.56], [8.8, 5.99, 14.27]]}}, "density": {"method": "The volume that VASP's r²SCAN+rVV10 gave after the learned potential's quench.", "known_error": "It was about 4% under the measured density in 32 chalcogenide glasses and films.", "g_per_cm3": 5.3}, "thermal_conductivity": {"method": "Calculated by the harmonic theory of Allen and Feldman, in r²SCAN+rVV10 without spin, by our plane-wave PAW DFT code. That relaxed the cell's atoms again at its volume, to 0.003 eV/Å, and found its force constants by perturbation theory, at 300 eV and Γ. They were interpolated to 4×4×4 wavevectors, with the long-ranged forces of the Born charges. A mode's diffusivity sums its couplings to the others by the heat flux, and we gave that sum's delta function a Gaussian's standard deviation of 0.31 meV, which is four spacings of the lower half of the modes. The modes have Bose–Einstein statistics, and the structure is frozen at every temperature. Anharmonicity, the long free paths of sound waves, any electrons' heat and a film's interfaces are left out.", "known_error": "It usually reads low, and it failed its check on changes. For about 35 chalcogenide glasses and films at room temperature, it gave a median of about 0.75 of the measured value, and 0.6 to 1.15 for eight in ten. Most bulk selenides read about 0.7, as did Ge₂Sb₂Te₅, the best-measured film, while one laboratory's films and two Te-rich glasses mostly read high. It followed the changes among bulk Ge–Ga–Se glasses, but among like tellurides it did worse than assuming none. Other temperatures are unchecked, and many such glasses soften or crystallise below 600 K.", "at_300_k_w_per_m_k": 0.13, "along_x_y_and_z_at_300_k_w_per_m_k": [0.136, 0.109, 0.144], "by_temperature_w_per_m_k": {"100 K": 0.121, "150 K": 0.126, "200 K": 0.128, "250 K": 0.129, "300 K": 0.13, "400 K": 0.13, "500 K": 0.131, "600 K": 0.131}}, "dielectric_response": {"method": "Perturbation theory in r²SCAN+rVV10 by our DFT code, on one shifted k-point, with the ions' part from the harmonic modes at Γ. One soft mode can dominate that part in a cell.", "known_error": "These weren't checked against measurements, and defect levels in a quenched cell's gap can inflate them. In 99 chalcogenide cells the electronic constant was a median 6% above that of a method in VASP, and the static one 9%. In this cell, the program warned that the k-points may be too few for this response.", "electronic_dielectric_constant": 17.3, "static_dielectric_constant": 26.8, "mean_born_charges_e": {"As": 0.6, "Ge": 1.87, "Te": -1.15}}, "run_times": ["r²SCAN+rVV10 relaxation, perturbation theory with a field and Allen–Feldman sums in our DFT code (104 atoms): 3,098 s on 16 vCPUs (AMD EPYC)."]}